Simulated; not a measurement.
{"formula": "Bi12TiO20", "space_group": "I23", "property": "point defect", "of": {"defect": "Ti on Bi's site"}, "method": {"name": "r²SCAN supercell at one k-point, searched from several starting structures in PBEsol, relaxed in VASP, given its energies by single points in our DFT code, corrected for its size, and set against HSE06's band edges", "program": "VASP 6.6.1 for the supercells' structures, with our DFT code for their energies, our DFT code for the band edges and the permittivity, and pydefect 0.10.1 for the correction", "known_error": "This sort of defect wasn't checked systematically, but donors' levels deeper than 0.1 eV were 0.4 eV from measured ones on average, and anion vacancies' 0.6 eV; formation energies were 0.5 eV off for Schottky and Frenkel pairs, nearly all in halides, and a like calculation of neutral oxygen vacancies was 0.8 eV off. All those tests but the oxygen vacancies' had VASP's energies for the supercells, and not our DFT code's. The cells weren't relaxed again in our DFT code, which would usually change the energies only slightly. A capture's relaxation and emission peak are more sensitive to that."}, "notes": ["Charges from +1 to −1 were calculated, in a supercell of 66 atoms whose images lie 10.2 Å apart. There, at one mean-value k-point, away from Γ, VASP relaxed eleven defect structures with PBEsol, and then, with r²SCAN, the best at each charge that the defect held. A relaxation stops, often at its first step in the second functional, once it is predicted to gain under 4 meV more in the first or 8 meV in the second, and that gain is counted. One that runs out of steps may have up to 50 meV left. The size correction (after Kumagai and Oba) uses a static permittivity of 42.", "Only the nearest neighbours are listed, so longer bonds may be left out. In such a compound of Bi and Ti, HSE06's gap may be too wide as well as too narrow, and the levels' depths err with it. The edges' error also passes into the formation energies of charged states, and of those with a shallow or localised carrier.", "The remaining notes are on the crystal's structure and ground state.", "With spin–orbit coupling a gap in r²SCAN is usually too narrow, so it needn't be nearer the real one than the gap without."], "caution": "The crystal's structure or ground state is in some doubt; see the notes after the results.", "values": {"host_band_gap_eV": 3.53, "stable_charges": [1, 0], "further_charges_may_be_stable": true, "transition_levels": [{"charges": "+1/0", "above_valence_band_eV": 2.96, "below_conduction_band_eV": 0.57, "kind": "electron localised at the defect"}], "formation_energy_with_fermi_level_at_valence_band_top_eV": {"+1": -0.91, "0": 2.05, "-1": 5.96}, "formation_energy_with_fermi_level_in_mid_gap_eV": 0.86, "growth_for_these_energies": {"favours_the_defect": "most", "chemical_potentials_from_elements_at_0_K_eV": {"Ti": -5.88, "Bi": 0.0}, "in_equilibrium_with": ["elemental Bi", "solid Bi₄Ti₃O₁₂ from the Materials Project"]}, "opposite_growth": {"chemical_potentials_from_elements_at_0_K_eV": {"Ti": -8.3, "Bi": -1.56}, "in_equilibrium_with": ["O₂ gas at 1000 K and 1 bar", "solid Bi₂O₃ from the Materials Project"], "adds_to_formation_energy_eV": 0.86}, "unpaired_electrons": {"+1": 0, "0": 1}, "capture_of_a_carrier": {"charge_before": 0, "captures": "hole", "zero_phonon_line_eV": 2.96, "relaxation_energy_eV": 0.99, "mean_phonon_energy_meV": 65, "huang_rhys_factor": 15.2, "classical_barrier_to_nonradiative_capture_eV": 0.98, "emission_peak_if_radiative_eV": 1.97, "emission_width_at_300_K_eV": 0.65}}, "structure": {"cell": {"a": 10.216}, "sites": [["Bi", "24f", 0.0159, 0.1769, 0.3189], ["Ti", "2a", 0, 0, 0], ["O", "8c", 0.1932, 0.1932, 0.1932], ["O", "8c", 0.3967, 0.3967, 0.3967], ["O", "24f", 0.0125, 0.3667, 0.7479]], "relaxed_in": "r²SCAN", "starting_structure": "a calculated one from the Materials Project"}, "ground_state": {"method": "r²SCAN", "program": "our DFT code", "energy_above_hull_meV_per_atom": 0, "magnetic_order": "none"}, "notes_on_the_results": {"notes": ["Aligned by the mean electrostatic potential, HSE06's valence-band top lies 0.49 eV below r²SCAN's, and its conduction-band bottom 0.21 eV above r²SCAN's, whose gap is 2.83 eV with the supercell's settings. These values leave out spin–orbit coupling, which narrows the ground state's gap by 0.29 eV. Unless it is said below, a deep level stays put while those edges move, so its depth changes by that edge's shift.", "The formation energies and levels are from single points in our DFT code with r²SCAN, at the same k-point, on the structures that VASP relaxed: the perfect cell's and the defect's at charges of +1 and −1, and also as the trapped electron distorts it. The elements' energies are our DFT code's too, as the chemical potentials are. The structures, the spins, the orbitals that decide which states count and the relaxation that follows a capture are VASP's. So are r²SCAN's own gap and band edges above.", "At the level (+1/0) the electron is localised on a single Ti (one with 5 O neighbours). Its energy is taken from the orbital that it fills, in the distorted cell with that orbital empty, since r²SCAN would spread it out, and moves with the conduction-band bottom from r²SCAN to HSE06. It isn't known whether the defect can turn negative, since no starting structure put a second electron into the first one's distortion.", "At a charge of +1, it has 4 O at 1.76 to 1.93 Å, where Bi had 3 O at 2.08 to 2.23 Å, and lies 0.4 Å off the site, and one O atom has moved 1.0 Å towards the defect's site. At a charge of 0 the defect has the localised electron. 86% of its orbital is on one Ti. The Ti's 5 bonds to O, of 1.76 to 2.45 Å, lengthen by between 0.03 and 0.14 Å.", "At a charge of −1 it or the atoms near it can rearrange, but the best such structure that was found misses being stable by 0.38 eV where it comes nearest: it has 4 O at 1.73 to 2.00 Å, where Bi had 3 O at 2.08 to 2.23 Å, and lies 0.3 Å off the site, and one O atom has moved 1.2 Å off its site.", "At a charge of 0 the defect can capture a hole from the valence-band top, which frees 2.96 eV. The atoms then move, by 3.9 amu^½ Å in mass-weighted distance, and give 0.99 eV to phonons, so the emission peaks at 1.97 eV. Of that relaxation, 0.31 eV is the correction for the cell's size, mostly for the ions' polarisation beyond it. The motion and its forces are only those within the cell. By the forces that set off that motion, the phonons' mean energy is 65 meV, and so the Huang–Rhys factor is 15. That makes the band 0.60 eV wide at half its height in the cold, and 0.65 eV at 300 K. The two states' parabolas cross 0.98 eV up, which is the classical barrier to capture without light. Any error in HSE06's gap passes into these energies. Stiff modes rule the phonons' mean energy, so the Huang–Rhys factor is a lower bound. This isn't the light of a transition within Ti's own d or f shells, which wasn't calculated. In our tests in GaN, this method's emission peaks were 0.15 to 0.9 eV too low.", "Where Ti has a partly filled d or f shell, its levels are less sure, since r²SCAN misplaces such a shell. At a charge of −1 the extra electrons spread widely from each of the search's usual starting structures that settled in PBEsol, whose conduction band lies too low. So four distorted starting structures were relaxed again at a k-point where that band lies 0.62 eV higher. The lowest structure that kept those electrons localised was relaxed in r²SCAN at the usual k-point, and kept them there too.", "O₂ is taken as no richer than at 1000 K and 1 bar, and all else is at 0 K. With the Fermi level less than 0.91 eV above the valence-band top its energy is below zero, so it would form until it had pushed the Fermi level back.", "The remaining notes are on the crystal's structure and ground state.", "The ground state's band edges weren't searched for again with spin–orbit coupling, so its gap with that may be too wide.", "Without spin–orbit coupling, a wide gap in r²SCAN of an oxide of Bi is typically within about 10% of the measured edge of absorption."]}, "run_times": {"this_property": ["Our DFT code, r²SCAN single point (33 atoms, 5×5×5 k-mesh): 18 s on 16 vCPUs (AMD EPYC).", "Our DFT code, r²SCAN single point, 4 runs (66 atoms, 1 k-point): from 37 s (charged cell) to 1.9 min on 4 vCPUs (Intel Xeon), summing to 3.8 min.", "Our DFT code, HSE06 single point with band energies (33 atoms, 3×3×3 k-mesh, bands at 2 k-points): 2.4 min on 16 vCPUs (AMD EPYC).", "Our DFT code, r²SCAN single point with band energies, 2 runs (33 atoms, 32 k-points): 29 s (bands at 4 k-points) and 64 s (bands at 12 k-points) on 4 vCPUs.", "Our DFT code, r²SCAN DFPT Γ-point phonons, permittivity and Born charges with their ground state (33 atoms, 3×3×3 k-mesh, further k-points of its own for the field's response): 3.2 min on 16 vCPUs (AMD EPYC).", "pydefect, finite-size charge corrections, 18 runs: 2 to 5 s each on 4 vCPUs (AMD EPYC), summing to 52 s.", "Its runs, timed or not, include those on the perfect crystal, and any on an element, but not those behind its hull of competing phases."]}}